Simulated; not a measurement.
{"formula": "Ce3Th2O9", "space_group": "Cm", "property": "plasma frequency and Fermi velocity", "method": {"name": "r²SCAN+U (U = 1 eV on Ce)", "program": "The DFT code and BoltzTraP2 26.3.1", "known_error": "In our tests on 28 metals, its plasma frequencies missed the measured ones by 13% in the median and were mostly too high, most of all in the magnets Fe and FeSn, at 1.7 and 2.6 times the measured."}, "notes": ["BoltzTraP2 interpolated the bands from 765 irreducible k-points. The sums over the Fermi surface are at 300 K, without spin–orbit coupling. The plasma frequency is Drude's, unscreened. All electrons are taken to have one mean free path λ, which isn't calculated. Correlations that make electrons heavier are left out.", "These figures depend on the U, and this method can leave a real Mott insulator metallic.", "These are the figures of the magnetic order that is given, and can change much with that order.", "Where Ce's 4f states lie at the Fermi level, their correlation can make the real velocity and plasma frequency far lower.", "The remaining notes are on the crystal's structure and ground state.", "r²SCAN+U can choose the wrong magnetic order, or give one to a crystal that really has none."], "caution": "Some of these results are doubtful; see the notes after them.", "structure": {"cell": {"a": 13.145, "b": 3.923, "c": 9.675, "beta": 119.54}, "sites": [["Ce", "2a", 0, 0, 0], ["Ce", "2a", 0.1716, 0, 0.779], ["Ce", "2a", 0.3843, 0, 0.5653], ["Th", "2a", 0.5953, 0, 0.3941], ["Th", "2a", 0.7941, 0, 0.1774], ["O", "2a", 0.0002, 0, 0.2475], ["O", "2a", 0.1925, 0, 0.0347], ["O", "2a", 0.2015, 0, 0.5549], ["O", "2a", 0.3916, 0, 0.3263], ["O", "2a", 0.5792, 0, 0.1153], ["O", "2a", 0.5808, 0, 0.6307], ["O", "2a", 0.7827, 0, 0.4146], ["O", "2a", 0.8029, 0, 0.9275], ["O", "2a", 0.9717, 0, 0.7439]], "relaxed_in": "r²SCAN+U (U = 1 eV on Ce)", "starting_structure": "a calculated one from the Alexandria database"}, "values": {"plasma_frequency_eV": 0.37, "rms_fermi_velocity_1e5_m_per_s": 0.29, "resistivity_times_mean_free_path_1e-16_ohm_m2": 140, "lowest_plasma_frequency_eV": 0.08, "highest_plasma_frequency_eV": 0.58, "resistivity_times_mean_free_path_along_best_axis_1e-16_ohm_m2": 69.0, "resistivity_times_mean_free_path_along_worst_axis_1e-16_ohm_m2": null, "spin_polarisation_of_current_percent": 100}, "ground_state": {"method": "r²SCAN+U", "program": "dft", "energy_above_hull_meV_per_atom": 19, "magnetic_order": "ferromagnetic", "kind_of_order_is_decided_in_this_method": false}, "notes_on_the_results": {"notes": ["The plasma frequency is 0.58 eV along b, 0.24 along a and 0.08 normal to the ab plane, with a root mean square of 0.37.", "The resistivity times λ is 69.0 × 10⁻¹⁶ Ω m² along b, 162 at 2° from a and 1200 at 2° from the normal to the ab plane, with a harmonic mean of 140. A product of over 999 isn't given as a value, since it is only rough, and the k-mesh's noise can make it far too low.", "The mean plasma frequency is 0.37 eV for the majority spin and 0.00 eV for the minority spin, which add in squares. In these sums the two spins have 0.97 and 0.00 states per eV and atom. With one relaxation time, the current's spin polarisation is 100%, in favour of the majority spin.", "A plasma frequency under 0.2 eV may be mostly the k-mesh's noise.", "The remaining notes are on the crystal's structure and ground state.", "One compound that might be among its lowest competing phases, Ce₁₆O₂₇ (from the Materials Project, space group P1, with 86 atoms in its primitive cell), went uncalculated, so the energy above the hull may be too low.", "Learned potentials relaxed some other structures of this formula and put them higher, and DFT didn't calculate them, so one may still be lower.", "The magnetic order is undecided, since the lowest states are too close to rank with confidence.", "The crystal comes out as a metal with its U, which suits insulators: a U favours moments, and an order of charges or orbitals that would open a gap can be missed."]}, "run_times": {"this_property": ["r²SCAN+U single point with band energies, 5 runs (14 atoms, 432 k-points, spin-polarised): from 5.7 min (bands at 111 k-points) to 16 min (bands at 765 k-points) on 16 vCPUs (Intel Xeon), summing to 47 min.", "BoltzTraP2, band interpolation and Boltzmann transport, 3 runs (14 atoms, 3 bands): from 2 s (111 irreducible k-points) to 5 s (765 irreducible k-points) on 4 vCPUs (AMD EPYC), summing to 10 s.", "Together these used 13 vCPU-hours."]}}